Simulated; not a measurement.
{"formula": "HfZrFe2Ir2Al2", "space_group": "P-4m2", "property": "band gap under pressure", "method": {"name": "r²SCAN, from cells of slightly less and more volume with the shape and atoms relaxed, at 0 K", "program": "dft", "known_error": "In our tests of r²SCAN on nine mostly stiff crystals without moments, the gap's dE/d ln V was on average 1.0 eV from the measured one and its dE/dP 7 meV per GPa, though a soft crystal's error per GPa can be many times that."}, "notes": ["The slopes leave out spin–orbit coupling, which can change them.", "The remaining notes are on the crystal's structure and ground state.", "r²SCAN puts the magnetic metals Cr, Fe and Co too low in energy beside many of their compounds, so one that has been made can seem unstable, most of all where that element is among its competing phases.", "In an intermetallic compound, boride, carbide or silicide of a transition metal, the gap in r²SCAN can be too wide as well as too narrow."], "structure": {"cell": {"a": 4.359, "c": 6.166}, "sites": [["Hf", "1a", 0, 0, 0], ["Zr", "1c", 0.5, 0.5, 0.5], ["Fe", "2g", 0, 0.5, 0.2486], ["Ir", "2g", 0, 0.5, 0.7518], ["Al", "1b", 0.5, 0.5, 0], ["Al", "1d", 0, 0, 0.5]], "relaxed_in": "r²SCAN", "starting_structure": "a calculated one from the Open Quantum Materials Database"}, "values": {"gap_slope_with_pressure_meV_per_GPa": 5.2, "gap_slope_with_log_volume_eV": -1.09, "least_direct_gap_slope_with_log_volume_eV": -1.07, "hydrostatic_bulk_modulus_GPa": 211}, "ground_state": {"method": "r²SCAN", "program": "dft", "energy_above_hull_meV_per_atom": 87, "band_gap_eV": 0.54, "band_gap_with_spin_orbit_eV": 0.49, "magnetic_order": "none"}, "notes_on_the_results": {"notes": ["With 2% less and more volume (steps of 0.02 in ln V), and the shape and atoms relaxed, the pressure changes by +4.39 and −4.03 GPa, which is a bulk modulus of 211 GPa. Each 1% of volume changes a by 0.33% and c by 0.34%.", "The r²SCAN gap changes by +22 meV when squeezed and by −22 meV when stretched, so dE/d ln V is −1.09 eV and dE/dP is 5.2 meV per GPa.", "The gap stays direct, so the least direct gap has nearly the same slope."]}, "run_times": {"this_property": ["r²SCAN relaxation in a fixed cell, 5 runs (8 atoms, 360 k-points): from 29 s (1 step) to 39 s (2 steps) on 4 vCPUs (Intel Xeon), summing to 2.9 min.", "r²SCAN single point with band energies, 3 runs (8 atoms, 245 k-points, bands at 42 k-points): 14 to 18 s each on 4 vCPUs (Intel Xeon), summing to 48 s.", "Together these used 15 vCPU-minutes."]}}